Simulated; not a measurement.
{"material": "amorphous Sc₀.₆Hf₀.₄O₁.₇ on GaN", "family": "amorphous insulators on GaN and silicon carbide", "design": {"channel": "GaN", "host": "Sc", "guest": "Hf", "share": 0.4, "nitrogen": 0}, "what": "one periodic stack of amorphous Sc₀.₆Hf₀.₄O₁.₇ and GaN(0001), with two interfaces", "formula": "Ga120Hf16Sc24H18N120O77", "method": "Quenched from the melt with the learned potential PET-MAD, and partly relaxed in r²SCAN with the channel's inner planes held. The barriers use this stack's line-up, HSE06 edges for the channel, and dielectric-dependent PBE0 edges for the vibrating glass. The channel is two mirrored halves, whose backs are capped with hydrogen and face each other across a gap.", "check_against_measurements": {"summary": "Barriers for holes were compared with 18 photoemission values from three groups, mostly of simple oxides on GaN. A change of insulator within one group's values was 0.63 eV off, against 1.03 eV for predicting no change, but among the metal oxides alone it was hardly better than predicting no change. Barriers for electrons failed the same check (1.6 eV off, no better than no change), and oxynitrides, the interface's own dipole and the other properties are unchecked.", "properties": {"barrier for holes": {"bar": "missed, with an error in a change of 0.63 eV, where 0.5 was allowed and predicting no change gives 1.03", "least_change_taken_as_resolved": "0.65 eV"}}, "failed": {"barrier for electrons": "an error in a change of 1.63 eV, against a bar of 0.50 and 1.60 for predicting no change"}}, "caveats": ["The hybrid's gaps of these glasses can miss those of real films by about 2 eV either way. Silica's is 9.9 eV against a measured 8.9 (Afanas'ev and Stesmans, 2000), and MgO's barriers on GaN are 2.3 eV for holes and 0.1 for electrons, against a measured 1.2 and 2.8 (Supardan and colleagues, 2019)."], "caution": "Some of these results are doubtful; see the notes after them.", "quench_ps": 13.8, "barriers_ev": {"electrons": 1.657, "holes": 1.291}, "r2scan_gap_at_one_k_point_ev": 2.431, "largest_force_left_ev_angstrom": 0.102, "structure_from_learned_potential": {"lattice_angstrom": [[9.567, 5.524, 0.0], [-9.567, 5.524, 0.0], [0.0, 0.0, 44.284]], "sites_fractional": [["Ga", 0.0039, 0.5038, 0.6339], ["Ga", 0.1693, 0.8336, 0.6329], ["Ga", 0.003, 0.0013, 0.6342], ["Ga", 0.1685, 0.335, 0.6334], ["Ga", 0.3365, 0.6687, 0.6336], ["Ga", 0.3375, 0.1699, 0.6337], ["Ga", 0.5008, 0.4998, 0.6329], ["Ga", 0.6694, 0.8375, 0.6333], ["Ga", 0.5044, 0.0025, 0.6339], ["Ga", 0.6695, 0.3359, 0.6345], ["Ga", 0.8338, 0.6682, 0.6336], ["Ga", 0.8364, 0.1689, 0.6335], ["N", 0.1691, 0.6685, 0.6184], ["N", 0.3357, 0.0019, 0.6197], ["N", 0.1692, 0.1672, 0.6194], ["N", 0.3349, 0.5008, 0.6192], ["N", 0.5032, 0.8362, 0.6191], ["N", 0.5027, 0.3342, 0.6189], ["N", 0.6671, 0.6689, 0.619], ["N", 0.8376, 0.0028, 0.6193], ["N", 0.6706, 0.1699, 0.6192], ["N", 0.8358, 0.5023, 0.6198], ["N", 0.0025, 0.835, 0.6194], ["N", 0.0016, 0.3356, 0.6191], ["Ga", 0.1668, 0.6667, 0.5748], ["Ga", 0.3338, 0.0003, 0.5753], ["Ga", 0.1669, 0.1666, 0.5752], ["Ga", 0.3335, 0.5001, 0.5751], ["Ga", 0.5005, 0.8338, 0.5751], ["Ga", 0.5004, 0.3332, 0.575], ["Ga", 0.6668, 0.667, 0.575], ["Ga", 0.8341, 0.0005, 0.5751], ["Ga", 0.6672, 0.1672, 0.5752], ["Ga", 0.8337, 0.5002, 0.5754], ["Ga", 0.0003, 0.8336, 0.5752], ["Ga", 0.0001, 0.3337, 0.5751], ["N", 0.0, 0.5, 0.5605], ["N", 0.1667, 0.8333, 0.5605], ["N", 0.0, 0.0, 0.5605], ["N", 0.1667, 0.3333, 0.5605], ["N", 0.3333, 0.6667, 0.5605], ["N", 0.3333, 0.1667, 0.5605], ["N", 0.5, 0.5, 0.5605], ["N", 0.6667, 0.8333, 0.5605], ["N", 0.5, 0.0, 0.5605], ["N", 0.6667, 0.3333, 0.5605], ["N", 0.8333, 0.6667, 0.5605], ["N", 0.8333, 0.1667, 0.5605], ["Ga", 0.0, 0.5, 0.5163], ["Ga", 0.1667, 0.8333, 0.5163], ["Ga", 0.0, 0.0, 0.5163], ["Ga", 0.1667, 0.3333, 0.5163], ["Ga", 0.3333, 0.6667, 0.5163], ["Ga", 0.3333, 0.1667, 0.5163], ["Ga", 0.5, 0.5, 0.5163], ["Ga", 0.6667, 0.8333, 0.5163], ["Ga", 0.5, 0.0, 0.5163], ["Ga", 0.6667, 0.3333, 0.5163], ["Ga", 0.8333, 0.6667, 0.5163], ["Ga", 0.8333, 0.1667, 0.5163], ["N", 0.1667, 0.6667, 0.5018], ["N", 0.3333, 1.0, 0.5018], ["N", 0.1667, 0.1667, 0.5018], ["N", 0.3333, 0.5, 0.5018], ["N", 0.5, 0.8333, 0.5018], ["N", 0.5, 0.3333, 0.5018], ["N", 0.6667, 0.6667, 0.5018], ["N", 0.8333, 1.0, 0.5018], ["N", 0.6667, 0.1667, 0.5018], ["N", 0.8333, 0.5, 0.5018], ["N", 0.0, 0.8333, 0.5018], ["N", 1.0, 0.3333, 0.5018], ["Ga", 0.1667, 0.6667, 0.4576], ["Ga", 0.3333, 1.0, 0.4576], ["Ga", 0.1667, 0.1667, 0.4576], ["Ga", 0.3333, 0.5, 0.4576], ["Ga", 0.5, 0.8333, 0.4576], ["Ga", 0.5, 0.3333, 0.4576], ["Ga", 0.6667, 0.6667, 0.4576], ["Ga", 0.8333, 1.0, 0.4576], ["Ga", 0.6667, 0.1667, 0.4576], ["Ga", 0.8333, 0.5, 0.4576], ["Ga", 0.0, 0.8333, 0.4576], ["Ga", 1.0, 0.3333, 0.4576], ["N", 0.0, 0.5, 0.4432], ["N", 0.1667, 0.8333, 0.4432], ["N", 0.0, 0.0, 0.4432], ["N", 0.1667, 0.3333, 0.4432], ["N", 0.3333, 0.6667, 0.4432], ["N", 0.3333, 0.1667, 0.4432], ["N", 0.5, 0.5, 0.4432], ["N", 0.6667, 0.8333, 0.4432], ["N", 0.5, 0.0, 0.4432], ["N", 0.6667, 0.3333, 0.4432], ["N", 0.8333, 0.6667, 0.4432], ["N", 0.8333, 0.1667, 0.4432], ["Ga", 0.0, 0.5, 0.399], ["Ga", 0.1667, 0.8333, 0.399], ["Ga", 0.0, 0.0, 0.399], ["Ga", 0.1667, 0.3333, 0.399], ["Ga", 0.3333, 0.6667, 0.399], ["Ga", 0.3333, 0.1667, 0.399], ["Ga", 0.5, 0.5, 0.399], ["Ga", 0.6667, 0.8333, 0.399], ["Ga", 0.5, 0.0, 0.399], ["Ga", 0.6667, 0.3333, 0.399], ["Ga", 0.8333, 0.6667, 0.399], ["Ga", 0.8333, 0.1667, 0.399], ["N", 0.1667, 0.6667, 0.3845], ["N", 0.3333, 1.0, 0.3845], ["N", 0.1667, 0.1667, 0.3845], ["N", 0.3333, 0.5, 0.3845], ["N", 0.5, 0.8333, 0.3845], ["N", 0.5, 0.3333, 0.3845], ["N", 0.6667, 0.6667, 0.3845], ["N", 0.8333, 1.0, 0.3845], ["N", 0.6667, 0.1667, 0.3845], ["N", 0.8333, 0.5, 0.3845], ["N", 0.0, 0.8333, 0.3845], ["N", 1.0, 0.3333, 0.3845], ["H", 0.3333, 1.0, 0.3615], ["H", 0.1667, 0.1667, 0.3615], ["H", 0.3333, 0.5, 0.3615], ["H", 0.5, 0.8333, 0.3615], ["H", 0.6667, 0.6667, 0.3615], ["H", 0.6667, 0.1667, 0.3615], ["H", 0.8333, 0.5, 0.3615], ["H", 0.0, 0.8333, 0.3615], ["H", 1.0, 0.3333, 0.3615], ["Ga", 0.9937, 0.4967, 0.0003], ["Ga", 0.1654, 0.8277, 0.0013], ["Ga", 0.9915, 0.9921, 0.0008], ["Ga", 0.1607, 0.3236, 0.9988], ["Ga", 0.3242, 0.6576, 0.9984], ["Ga", 0.3237, 0.1568, 0.9997], ["Ga", 0.4953, 0.4944, 0.9994], ["Ga", 0.6545, 0.8239, 0.0001], ["Ga", 0.4963, 0.998, 0.9991], ["Ga", 0.6618, 0.3278, 0.0006], ["Ga", 0.8278, 0.6604, 0.0008], ["Ga", 0.8255, 0.1591, 0.9989], ["N", 0.1625, 0.66, 0.0152], ["N", 0.3297, 0.9955, 0.015], ["N", 0.1587, 0.1595, 0.0146], ["N", 0.3272, 0.4916, 0.0136], ["N", 0.4896, 0.8271, 0.0135], ["N", 0.4922, 0.3257, 0.0135], ["N", 0.6617, 0.6615, 0.0146], ["N", 0.8242, 0.992, 0.0142], ["N", 0.6629, 0.1628, 0.0147], ["N", 0.8273, 0.4943, 0.0152], ["N", 0.9959, 0.8277, 0.0141], ["N", 0.9947, 0.3272, 0.0129], ["Ga", 0.1668, 0.6658, 0.0588], ["Ga", 0.3334, 0.9998, 0.0587], ["Ga", 0.166, 0.1663, 0.0586], ["Ga", 0.3326, 0.499, 0.058], ["Ga", 0.4982, 0.8327, 0.058], ["Ga", 0.499, 0.3324, 0.0581], ["Ga", 0.6661, 0.6662, 0.0586], ["Ga", 0.832, 0.9992, 0.0584], ["Ga", 0.6663, 0.1661, 0.0585], ["Ga", 0.8329, 0.4993, 0.059], ["Ga", 0.9997, 0.8328, 0.0586], ["Ga", 0.9994, 0.3324, 0.0578], ["N", 0.0, 0.5, 0.0731], ["N", 0.1667, 0.8333, 0.0731], ["N", 0.0, 0.0, 0.0731], ["N", 0.1667, 0.3333, 0.0731], ["N", 0.3333, 0.6667, 0.0731], ["N", 0.3333, 0.1667, 0.0731], ["N", 0.5, 0.5, 0.0731], ["N", 0.6667, 0.8333, 0.0731], ["N", 0.5, 0.0, 0.0731], ["N", 0.6667, 0.3333, 0.0731], ["N", 0.8333, 0.6667, 0.0731], ["N", 0.8333, 0.1667, 0.0731], ["Ga", 0.0, 0.5, 0.1173], ["Ga", 0.1667, 0.8333, 0.1173], ["Ga", 0.0, 0.0, 0.1173], ["Ga", 0.1667, 0.3333, 0.1173], ["Ga", 0.3333, 0.6667, 0.1173], ["Ga", 0.3333, 0.1667, 0.1173], ["Ga", 0.5, 0.5, 0.1173], ["Ga", 0.6667, 0.8333, 0.1173], ["Ga", 0.5, 0.0, 0.1173], ["Ga", 0.6667, 0.3333, 0.1173], ["Ga", 0.8333, 0.6667, 0.1173], ["Ga", 0.8333, 0.1667, 0.1173], ["N", 0.1667, 0.6667, 0.1318], ["N", 0.3333, 1.0, 0.1318], ["N", 0.1667, 0.1667, 0.1318], ["N", 0.3333, 0.5, 0.1318], ["N", 0.5, 0.8333, 0.1318], ["N", 0.5, 0.3333, 0.1318], ["N", 0.6667, 0.6667, 0.1318], ["N", 0.8333, 1.0, 0.1318], ["N", 0.6667, 0.1667, 0.1318], ["N", 0.8333, 0.5, 0.1318], ["N", 0.0, 0.8333, 0.1318], ["N", 1.0, 0.3333, 0.1318], ["Ga", 0.1667, 0.6667, 0.1759], ["Ga", 0.3333, 1.0, 0.1759], ["Ga", 0.1667, 0.1667, 0.1759], ["Ga", 0.3333, 0.5, 0.1759], ["Ga", 0.5, 0.8333, 0.1759], ["Ga", 0.5, 0.3333, 0.1759], ["Ga", 0.6667, 0.6667, 0.1759], ["Ga", 0.8333, 1.0, 0.1759], ["Ga", 0.6667, 0.1667, 0.1759], ["Ga", 0.8333, 0.5, 0.1759], ["Ga", 0.0, 0.8333, 0.1759], ["Ga", 1.0, 0.3333, 0.1759], ["N", 0.0, 0.5, 0.1904], ["N", 0.1667, 0.8333, 0.1904], ["N", 0.0, 0.0, 0.1904], ["N", 0.1667, 0.3333, 0.1904], ["N", 0.3333, 0.6667, 0.1904], ["N", 0.3333, 0.1667, 0.1904], ["N", 0.5, 0.5, 0.1904], ["N", 0.6667, 0.8333, 0.1904], ["N", 0.5, 0.0, 0.1904], ["N", 0.6667, 0.3333, 0.1904], ["N", 0.8333, 0.6667, 0.1904], ["N", 0.8333, 0.1667, 0.1904], ["Ga", 0.0, 0.5, 0.2346], ["Ga", 0.1667, 0.8333, 0.2346], ["Ga", 0.0, 0.0, 0.2346], ["Ga", 0.1667, 0.3333, 0.2346], ["Ga", 0.3333, 0.6667, 0.2346], ["Ga", 0.3333, 0.1667, 0.2346], ["Ga", 0.5, 0.5, 0.2346], ["Ga", 0.6667, 0.8333, 0.2346], ["Ga", 0.5, 0.0, 0.2346], ["Ga", 0.6667, 0.3333, 0.2346], ["Ga", 0.8333, 0.6667, 0.2346], ["Ga", 0.8333, 0.1667, 0.2346], ["N", 0.1667, 0.6667, 0.249], ["N", 0.3333, 1.0, 0.249], ["N", 0.1667, 0.1667, 0.249], ["N", 0.3333, 0.5, 0.249], ["N", 0.5, 0.8333, 0.249], ["N", 0.5, 0.3333, 0.249], ["N", 0.6667, 0.6667, 0.249], ["N", 0.8333, 1.0, 0.249], ["N", 0.6667, 0.1667, 0.249], ["N", 0.8333, 0.5, 0.249], ["N", 0.0, 0.8333, 0.249], ["N", 1.0, 0.3333, 0.249], ["H", 0.3333, 1.0, 0.2721], ["H", 0.1667, 0.1667, 0.2721], ["H", 0.3333, 0.5, 0.2721], ["H", 0.5, 0.8333, 0.2721], ["H", 0.6667, 0.6667, 0.2721], ["H", 0.6667, 0.1667, 0.2721], ["H", 0.8333, 0.5, 0.2721], ["H", 0.0, 0.8333, 0.2721], ["H", 1.0, 0.3333, 0.2721], ["O", 0.6886, 0.8472, 0.6754], ["Sc", 0.7827, 0.6698, 0.7619], ["O", 0.5783, 0.5123, 0.7826], ["O", 0.1555, 0.3159, 0.6748], ["O", 0.7593, 0.7938, 0.7919], ["O", 0.2632, 0.1172, 0.9007], ["O", 0.665, 0.3302, 0.6762], ["Hf", 0.7939, 0.9528, 0.9327], ["O", 0.9216, 0.0763, 0.7833], ["Sc", 0.8408, 0.0009, 0.7023], ["O", 0.6213, 0.9745, 0.7863], ["O", 0.631, 0.809, 0.9583], ["Hf", 0.1297, 0.1318, 0.9317], ["O", 0.4368, 0.6961, 0.7849], ["O", 0.0043, 0.5167, 0.959], ["O", 0.3417, 0.8434, 0.7273], ["O", 0.0672, 0.8682, 0.91], ["Hf", 0.6623, 0.4939, 0.9324], ["O", 0.1598, 0.0779, 0.7845], ["Sc", 0.2964, 0.1892, 0.8212], ["Sc", 0.2374, 0.6581, 0.8797], ["O", 0.9962, 0.3332, 0.7785], ["O", 0.5115, 0.1739, 0.7231], ["Hf", 0.6729, 0.1843, 0.93], ["O", 0.6958, 0.022, 0.7299], ["Sc", 0.5026, 0.9395, 0.8803], ["Sc", 0.1342, 0.4656, 0.9356], ["O", 0.1381, 0.5072, 0.7284], ["Sc", 0.3196, 0.9843, 0.9335], ["O", 0.9999, 0.8049, 0.7885], ["O", 0.8405, 0.5348, 0.7813], ["Hf", 0.8445, 0.1276, 0.8697], ["O", 0.4746, 0.2204, 0.803], ["O", 0.1473, 0.3001, 0.9553], ["O", 0.4482, 0.7401, 0.8924], ["O", 0.8441, 0.3078, 0.7313], ["O", 0.1774, 0.9975, 0.7236], ["O", 0.5187, 0.6761, 0.7316], ["O", 0.6587, 0.5267, 0.7269], ["O", 0.2617, 0.4914, 0.9011], ["Sc", 0.4501, 0.2251, 0.8807], ["Sc", 0.1788, 0.9081, 0.7635], ["Hf", 0.1951, 0.6734, 0.7009], ["O", 0.6674, 0.3356, 0.9581], ["O", 0.7984, 0.9516, 0.8408], ["O", 0.8333, 0.599, 0.9025], ["Sc", 0.0007, 0.8212, 0.7009], ["O", 0.4702, 0.8657, 0.8356], ["Hf", 0.6208, 0.8158, 0.8171], ["O", 0.7064, 0.2361, 0.7931], ["O", 0.5154, 0.5072, 0.9578], ["O", 0.6444, 0.3444, 0.9012], ["O", 0.3177, 0.3332, 0.735], ["O", 0.0091, 0.0026, 0.6771], ["Hf", 0.4198, 0.5088, 0.763], ["Sc", 0.9839, 0.5013, 0.7552], ["O", 0.1166, 0.0454, 0.8424], ["O", 0.3878, 0.3356, 0.8533], ["Sc", 0.4071, 0.5168, 0.8671], ["Sc", 0.8481, 0.4447, 0.8796], ["O", 0.7608, 0.5085, 0.8411], ["Hf", 0.8006, 0.1573, 0.7674], ["O", 0.5193, 0.4995, 0.6746], ["O", 0.94, 0.7853, 0.8475], ["O", 0.8461, 0.2802, 0.8987], ["O", 0.1716, 0.8301, 0.6758], ["O", 0.278, 0.1209, 0.9589], ["O", 0.6849, 0.0144, 0.9051], ["Hf", 0.0065, 0.6874, 0.9333], ["O", 0.2698, 0.5691, 0.8404], ["Sc", 0.1829, 0.1804, 0.7004], ["O", 0.8323, 0.6873, 0.6749], ["Sc", 0.5266, 0.3476, 0.7036], ["O", 0.4974, 0.0291, 0.9582], ["O", 0.4945, 0.0912, 0.9053], ["O", 0.5818, 0.6588, 0.8444], ["Sc", 0.6572, 0.3983, 0.8028], ["O", 0.3343, 0.6763, 0.6743], ["O", 0.3697, 0.066, 0.8488], ["Hf", 0.9632, 0.6401, 0.8212], ["O", 0.0061, 0.2464, 0.8435], ["O", 0.1735, 0.8182, 0.9597], ["O", 0.3099, 0.6185, 0.9569], ["O", 0.7554, 0.805, 0.9045], ["O", 0.3421, 0.9219, 0.7883], ["Sc", 0.013, 0.3421, 0.6995], ["O", 0.7952, 0.1328, 0.9575], ["Sc", 0.2973, 0.7416, 0.8103], ["Sc", 0.7474, 0.6862, 0.8717], ["O", 0.0137, 0.1718, 0.7247], ["O", 0.2552, 0.3806, 0.7936], ["O", 0.2892, 0.8563, 0.894], ["O", 0.6609, 0.1134, 0.8507], ["O", 0.0587, 0.5746, 0.9039], ["Sc", 0.6744, 0.1773, 0.7007], ["O", 0.1071, 0.6013, 0.7929], ["O", 0.9724, 0.9911, 0.9584], ["O", 0.3435, 0.1791, 0.6766], ["O", 0.0389, 0.7002, 0.7317], ["O", 0.1619, 0.7594, 0.8428], ["Sc", 0.4758, 0.6486, 0.9302], ["O", 0.5125, 0.0232, 0.675], ["O", 0.5507, 0.5371, 0.9002], ["O", 0.833, 0.8188, 0.7251], ["O", 0.8303, 0.6442, 0.9587], ["O", 0.9757, 0.4783, 0.8427], ["Hf", 0.6544, 0.6695, 0.6983], ["Sc", 0.1165, 0.2218, 0.7657], ["Hf", 0.1585, 0.918, 0.8689], ["O", 0.9656, 0.1003, 0.9043], ["Hf", 0.0939, 0.4153, 0.8191], ["O", 0.029, 0.5098, 0.6753], ["Sc", 0.3563, 0.0128, 0.7007], ["Hf", 0.5272, 0.07, 0.8138], ["O", 0.8402, 0.1685, 0.6764], ["Sc", 0.5084, 0.8461, 0.748], ["Hf", 0.9593, 0.9493, 0.811]]}, "structure_after_r2scan": {"lattice_angstrom": [[9.567, 5.524, 0.0], [-9.567, 5.524, 0.0], [0.0, 0.0, 44.284]], "sites_fractional": [["Ga", 0.0069, 0.5061, 0.634], ["Ga", 0.1722, 0.8358, 0.633], ["Ga", 0.0058, 0.0037, 0.6345], ["Ga", 0.171, 0.3369, 0.6337], ["Ga", 0.3392, 0.6706, 0.6338], ["Ga", 0.3401, 0.1725, 0.634], ["Ga", 0.5036, 0.502, 0.6329], ["Ga", 0.6721, 0.8396, 0.6334], ["Ga", 0.5067, 0.0044, 0.6339], ["Ga", 0.6724, 0.3377, 0.6342], ["Ga", 0.8367, 0.6706, 0.6337], ["Ga", 0.8391, 0.171, 0.6335], ["N", 0.1722, 0.6709, 0.6186], ["N", 0.3383, 0.0045, 0.6198], ["N", 0.1719, 0.1694, 0.6196], ["N", 0.3373, 0.5026, 0.6194], ["N", 0.5057, 0.8381, 0.6192], ["N", 0.5055, 0.3364, 0.619], ["N", 0.6698, 0.671, 0.6191], ["N", 0.8403, 0.0049, 0.6195], ["N", 0.6731, 0.1714, 0.6192], ["N", 0.8387, 0.5046, 0.6199], ["N", 0.0053, 0.8374, 0.6196], ["N", 0.0043, 0.3376, 0.6193], ["Ga", 0.1672, 0.667, 0.5749], ["Ga", 0.334, 0.0007, 0.5753], ["Ga", 0.1673, 0.1669, 0.5753], ["Ga", 0.3337, 0.5003, 0.5752], ["Ga", 0.5007, 0.834, 0.5752], ["Ga", 0.5007, 0.3335, 0.5751], ["Ga", 0.6671, 0.6673, 0.5751], ["Ga", 0.8344, 0.0008, 0.5752], ["Ga", 0.6675, 0.1674, 0.5752], ["Ga", 0.8341, 0.5005, 0.5755], ["Ga", 0.0007, 0.834, 0.5753], ["Ga", 0.0004, 0.3339, 0.5752], ["N", 0.0, 0.5, 0.5605], ["N", 0.1667, 0.8333, 0.5605], ["N", 0.0, 0.0, 0.5605], ["N", 0.1667, 0.3333, 0.5605], ["N", 0.3333, 0.6667, 0.5605], ["N", 0.3333, 0.1667, 0.5605], ["N", 0.5, 0.5, 0.5605], ["N", 0.6667, 0.8333, 0.5605], ["N", 0.5, 0.0, 0.5605], ["N", 0.6667, 0.3333, 0.5605], ["N", 0.8333, 0.6667, 0.5605], ["N", 0.8333, 0.1667, 0.5605], ["Ga", 0.0, 0.5, 0.5163], ["Ga", 0.1667, 0.8333, 0.5163], ["Ga", 0.0, 0.0, 0.5163], ["Ga", 0.1667, 0.3333, 0.5163], ["Ga", 0.3333, 0.6667, 0.5163], ["Ga", 0.3333, 0.1667, 0.5163], ["Ga", 0.5, 0.5, 0.5163], ["Ga", 0.6667, 0.8333, 0.5163], ["Ga", 0.5, 0.0, 0.5163], ["Ga", 0.6667, 0.3333, 0.5163], ["Ga", 0.8333, 0.6667, 0.5163], ["Ga", 0.8333, 0.1667, 0.5163], ["N", 0.1667, 0.6667, 0.5018], ["N", 0.3333, 1.0, 0.5018], ["N", 0.1667, 0.1667, 0.5018], ["N", 0.3333, 0.5, 0.5018], ["N", 0.5, 0.8333, 0.5018], ["N", 0.5, 0.3333, 0.5018], ["N", 0.6667, 0.6667, 0.5018], ["N", 0.8333, 1.0, 0.5018], ["N", 0.6667, 0.1667, 0.5018], ["N", 0.8333, 0.5, 0.5018], ["N", 0.0, 0.8333, 0.5018], ["N", 1.0, 0.3333, 0.5018], ["Ga", 0.1667, 0.6667, 0.4576], ["Ga", 0.3333, 1.0, 0.4576], ["Ga", 0.1667, 0.1667, 0.4576], ["Ga", 0.3333, 0.5, 0.4576], ["Ga", 0.5, 0.8333, 0.4576], ["Ga", 0.5, 0.3333, 0.4576], ["Ga", 0.6667, 0.6667, 0.4576], ["Ga", 0.8333, 1.0, 0.4576], ["Ga", 0.6667, 0.1667, 0.4576], ["Ga", 0.8333, 0.5, 0.4576], ["Ga", 0.0, 0.8333, 0.4576], ["Ga", 1.0, 0.3333, 0.4576], ["N", 0.0, 0.5, 0.4432], ["N", 0.1667, 0.8333, 0.4432], ["N", 0.0, 0.0, 0.4432], ["N", 0.1667, 0.3333, 0.4432], ["N", 0.3333, 0.6667, 0.4432], ["N", 0.3333, 0.1667, 0.4432], ["N", 0.5, 0.5, 0.4432], ["N", 0.6667, 0.8333, 0.4432], ["N", 0.5, 0.0, 0.4432], ["N", 0.6667, 0.3333, 0.4432], ["N", 0.8333, 0.6667, 0.4432], ["N", 0.8333, 0.1667, 0.4432], ["Ga", 0.0, 0.5, 0.399], ["Ga", 0.1667, 0.8333, 0.399], ["Ga", 0.0, 0.0, 0.399], ["Ga", 0.1667, 0.3333, 0.399], ["Ga", 0.3333, 0.6667, 0.399], ["Ga", 0.3333, 0.1667, 0.399], ["Ga", 0.5, 0.5, 0.399], ["Ga", 0.6667, 0.8333, 0.399], ["Ga", 0.5, 0.0, 0.399], ["Ga", 0.6667, 0.3333, 0.399], ["Ga", 0.8333, 0.6667, 0.399], ["Ga", 0.8333, 0.1667, 0.399], ["N", 0.1667, 0.6667, 0.3845], ["N", 0.3333, 1.0, 0.3845], ["N", 0.1667, 0.1667, 0.3845], ["N", 0.3333, 0.5, 0.3845], ["N", 0.5, 0.8333, 0.3845], ["N", 0.5, 0.3333, 0.3845], ["N", 0.6667, 0.6667, 0.3845], ["N", 0.8333, 1.0, 0.3845], ["N", 0.6667, 0.1667, 0.3845], ["N", 0.8333, 0.5, 0.3845], ["N", 0.0, 0.8333, 0.3845], ["N", 1.0, 0.3333, 0.3845], ["H", 0.3333, 1.0, 0.3615], ["H", 0.1667, 0.1667, 0.3615], ["H", 0.3333, 0.5, 0.3615], ["H", 0.5, 0.8333, 0.3615], ["H", 0.6667, 0.6667, 0.3615], ["H", 0.6667, 0.1667, 0.3615], ["H", 0.8333, 0.5, 0.3615], ["H", 0.0, 0.8333, 0.3615], ["H", 1.0, 0.3333, 0.3615], ["Ga", 0.9952, 0.4997, 0.0001], ["Ga", 0.167, 0.8302, 0.0013], ["Ga", 0.9929, 0.9951, 0.0006], ["Ga", 0.162, 0.3267, 0.9985], ["Ga", 0.3256, 0.6598, 0.9984], ["Ga", 0.3243, 0.1592, 0.9996], ["Ga", 0.4967, 0.4973, 0.9995], ["Ga", 0.6563, 0.8271, 0.0002], ["Ga", 0.4976, 0.001, 0.9991], ["Ga", 0.6628, 0.3307, 0.0005], ["Ga", 0.8292, 0.6631, 0.0009], ["Ga", 0.8266, 0.1624, 0.999], ["N", 0.1641, 0.6626, 0.0151], ["N", 0.3309, 0.9982, 0.015], ["N", 0.1596, 0.1623, 0.0145], ["N", 0.3285, 0.494, 0.0136], ["N", 0.491, 0.8296, 0.0135], ["N", 0.4932, 0.328, 0.0134], ["N", 0.6632, 0.6644, 0.0146], ["N", 0.8257, 0.9951, 0.0141], ["N", 0.664, 0.1657, 0.0147], ["N", 0.8286, 0.4969, 0.0152], ["N", 0.9976, 0.8306, 0.0141], ["N", 0.9963, 0.3301, 0.0128], ["Ga", 0.1669, 0.6661, 0.0587], ["Ga", 0.3336, 0.0001, 0.0586], ["Ga", 0.1661, 0.1667, 0.0585], ["Ga", 0.3325, 0.4991, 0.0579], ["Ga", 0.4981, 0.8329, 0.058], ["Ga", 0.499, 0.3326, 0.0581], ["Ga", 0.6663, 0.6665, 0.0586], ["Ga", 0.8321, 0.9995, 0.0583], ["Ga", 0.6664, 0.1665, 0.0585], ["Ga", 0.833, 0.4995, 0.0588], ["Ga", 0.9999, 0.8331, 0.0585], ["Ga", 0.9997, 0.3328, 0.0577], ["N", 0.0, 0.5, 0.0731], ["N", 0.1667, 0.8333, 0.0731], ["N", 0.0, 0.0, 0.0731], ["N", 0.1667, 0.3333, 0.0731], ["N", 0.3333, 0.6667, 0.0731], ["N", 0.3333, 0.1667, 0.0731], ["N", 0.5, 0.5, 0.0731], ["N", 0.6667, 0.8333, 0.0731], ["N", 0.5, 0.0, 0.0731], ["N", 0.6667, 0.3333, 0.0731], ["N", 0.8333, 0.6667, 0.0731], ["N", 0.8333, 0.1667, 0.0731], ["Ga", 0.0, 0.5, 0.1173], ["Ga", 0.1667, 0.8333, 0.1173], ["Ga", 0.0, 0.0, 0.1173], ["Ga", 0.1667, 0.3333, 0.1173], ["Ga", 0.3333, 0.6667, 0.1173], ["Ga", 0.3333, 0.1667, 0.1173], ["Ga", 0.5, 0.5, 0.1173], ["Ga", 0.6667, 0.8333, 0.1173], ["Ga", 0.5, 0.0, 0.1173], ["Ga", 0.6667, 0.3333, 0.1173], ["Ga", 0.8333, 0.6667, 0.1173], ["Ga", 0.8333, 0.1667, 0.1173], ["N", 0.1667, 0.6667, 0.1318], ["N", 0.3333, 1.0, 0.1318], ["N", 0.1667, 0.1667, 0.1318], ["N", 0.3333, 0.5, 0.1318], ["N", 0.5, 0.8333, 0.1318], ["N", 0.5, 0.3333, 0.1318], ["N", 0.6667, 0.6667, 0.1318], ["N", 0.8333, 1.0, 0.1318], ["N", 0.6667, 0.1667, 0.1318], ["N", 0.8333, 0.5, 0.1318], ["N", 0.0, 0.8333, 0.1318], ["N", 1.0, 0.3333, 0.1318], ["Ga", 0.1667, 0.6667, 0.1759], ["Ga", 0.3333, 1.0, 0.1759], ["Ga", 0.1667, 0.1667, 0.1759], ["Ga", 0.3333, 0.5, 0.1759], ["Ga", 0.5, 0.8333, 0.1759], ["Ga", 0.5, 0.3333, 0.1759], ["Ga", 0.6667, 0.6667, 0.1759], ["Ga", 0.8333, 1.0, 0.1759], ["Ga", 0.6667, 0.1667, 0.1759], ["Ga", 0.8333, 0.5, 0.1759], ["Ga", 0.0, 0.8333, 0.1759], ["Ga", 1.0, 0.3333, 0.1759], ["N", 0.0, 0.5, 0.1904], ["N", 0.1667, 0.8333, 0.1904], ["N", 0.0, 0.0, 0.1904], ["N", 0.1667, 0.3333, 0.1904], ["N", 0.3333, 0.6667, 0.1904], ["N", 0.3333, 0.1667, 0.1904], ["N", 0.5, 0.5, 0.1904], ["N", 0.6667, 0.8333, 0.1904], ["N", 0.5, 0.0, 0.1904], ["N", 0.6667, 0.3333, 0.1904], ["N", 0.8333, 0.6667, 0.1904], ["N", 0.8333, 0.1667, 0.1904], ["Ga", 0.0, 0.5, 0.2346], ["Ga", 0.1667, 0.8333, 0.2346], ["Ga", 0.0, 0.0, 0.2346], ["Ga", 0.1667, 0.3333, 0.2346], ["Ga", 0.3333, 0.6667, 0.2346], ["Ga", 0.3333, 0.1667, 0.2346], ["Ga", 0.5, 0.5, 0.2346], ["Ga", 0.6667, 0.8333, 0.2346], ["Ga", 0.5, 0.0, 0.2346], ["Ga", 0.6667, 0.3333, 0.2346], ["Ga", 0.8333, 0.6667, 0.2346], ["Ga", 0.8333, 0.1667, 0.2346], ["N", 0.1667, 0.6667, 0.249], ["N", 0.3333, 1.0, 0.249], ["N", 0.1667, 0.1667, 0.249], ["N", 0.3333, 0.5, 0.249], ["N", 0.5, 0.8333, 0.249], ["N", 0.5, 0.3333, 0.249], ["N", 0.6667, 0.6667, 0.249], ["N", 0.8333, 1.0, 0.249], ["N", 0.6667, 0.1667, 0.249], ["N", 0.8333, 0.5, 0.249], ["N", 0.0, 0.8333, 0.249], ["N", 1.0, 0.3333, 0.249], ["H", 0.3333, 1.0, 0.2721], ["H", 0.1667, 0.1667, 0.2721], ["H", 0.3333, 0.5, 0.2721], ["H", 0.5, 0.8333, 0.2721], ["H", 0.6667, 0.6667, 0.2721], ["H", 0.6667, 0.1667, 0.2721], ["H", 0.8333, 0.5, 0.2721], ["H", 0.0, 0.8333, 0.2721], ["H", 1.0, 0.3333, 0.2721], ["O", 0.6922, 0.851, 0.6754], ["Sc", 0.7845, 0.6784, 0.7619], ["O", 0.5805, 0.5215, 0.7824], ["O", 0.1586, 0.3198, 0.675], ["O", 0.7626, 0.8029, 0.7919], ["O", 0.2664, 0.1238, 0.9003], ["O", 0.6707, 0.3337, 0.6759], ["Hf", 0.7952, 0.9607, 0.9328], ["O", 0.9234, 0.0861, 0.784], ["Sc", 0.8452, 0.0051, 0.7024], ["O", 0.6244, 0.9835, 0.7863], ["O", 0.6336, 0.8161, 0.9584], ["Hf", 0.1303, 0.135, 0.9312], ["O", 0.439, 0.7036, 0.785], ["O", 0.0063, 0.522, 0.959], ["O", 0.3474, 0.8486, 0.7271], ["O", 0.071, 0.8777, 0.9101], ["Hf", 0.6646, 0.5007, 0.9322], ["O", 0.1614, 0.0869, 0.784], ["Sc", 0.298, 0.2087, 0.8204], ["Sc", 0.2383, 0.6652, 0.8795], ["O", 0.9995, 0.3417, 0.7788], ["O", 0.5164, 0.1784, 0.723], ["Hf", 0.6755, 0.1918, 0.9298], ["O", 0.7001, 0.0273, 0.7299], ["Sc", 0.5032, 0.9473, 0.8802], ["Sc", 0.135, 0.47, 0.9352], ["O", 0.1419, 0.5124, 0.7287], ["Sc", 0.3221, 0.9908, 0.9336], ["O", 0.0037, 0.8144, 0.7885], ["O", 0.8442, 0.5447, 0.7815], ["Hf", 0.8469, 0.1359, 0.8699], ["O", 0.4771, 0.2324, 0.8041], ["O", 0.1482, 0.304, 0.9551], ["O", 0.4494, 0.747, 0.8926], ["O", 0.8481, 0.3133, 0.7313], ["O", 0.1817, 0.0039, 0.7234], ["O", 0.5267, 0.6826, 0.7322], ["O", 0.6645, 0.5321, 0.7266], ["O", 0.2616, 0.4983, 0.9005], ["Sc", 0.4534, 0.2322, 0.8802], ["Sc", 0.183, 0.9225, 0.7643], ["Hf", 0.1997, 0.6782, 0.701], ["O", 0.6693, 0.3417, 0.9582], ["O", 0.8017, 0.9614, 0.8409], ["O", 0.8359, 0.6068, 0.9025], ["Sc", 0.0055, 0.8259, 0.701], ["O", 0.4738, 0.8748, 0.8357], ["Hf", 0.6246, 0.8258, 0.8172], ["O", 0.7079, 0.2456, 0.7929], ["O", 0.5188, 0.5135, 0.958], ["O", 0.6476, 0.3527, 0.9009], ["O", 0.315, 0.3406, 0.7361], ["O", 0.0133, 0.0072, 0.6773], ["Hf", 0.421, 0.5167, 0.7634], ["Sc", 0.987, 0.5102, 0.7551], ["O", 0.1228, 0.0574, 0.8418], ["O", 0.3913, 0.3457, 0.8539], ["Sc", 0.4109, 0.5279, 0.8672], ["Sc", 0.8517, 0.4529, 0.8795], ["O", 0.7647, 0.5189, 0.8409], ["Hf", 0.8025, 0.1657, 0.7676], ["O", 0.5238, 0.5037, 0.6746], ["O", 0.9437, 0.7961, 0.8474], ["O", 0.8498, 0.2889, 0.8991], ["O", 0.1759, 0.8341, 0.6758], ["O", 0.2785, 0.1257, 0.9589], ["O", 0.6861, 0.0215, 0.905], ["Hf", 0.0088, 0.6944, 0.9331], ["O", 0.2731, 0.579, 0.8403], ["Sc", 0.1876, 0.1864, 0.701], ["O", 0.8366, 0.6923, 0.6748], ["Sc", 0.535, 0.3531, 0.7031], ["O", 0.4986, 0.0342, 0.9584], ["O", 0.4968, 0.0996, 0.9055], ["O", 0.5866, 0.6702, 0.8446], ["Sc", 0.6606, 0.4079, 0.8027], ["O", 0.338, 0.6786, 0.6745], ["O", 0.3749, 0.0717, 0.8493], ["Hf", 0.967, 0.6506, 0.8212], ["O", 0.0087, 0.2576, 0.844], ["O", 0.1752, 0.8236, 0.9597], ["O", 0.3111, 0.621, 0.957], ["O", 0.7572, 0.8126, 0.9048], ["O", 0.3448, 0.9329, 0.7888], ["Sc", 0.0169, 0.3474, 0.6997], ["O", 0.7961, 0.139, 0.9577], ["Sc", 0.3004, 0.7514, 0.8103], ["Sc", 0.751, 0.6953, 0.8718], ["O", 0.0164, 0.1763, 0.7247], ["O", 0.2587, 0.3834, 0.7951], ["O", 0.2906, 0.8635, 0.8942], ["O", 0.6638, 0.1239, 0.8509], ["O", 0.06, 0.5817, 0.9038], ["Sc", 0.6786, 0.1801, 0.7005], ["O", 0.11, 0.6098, 0.7928], ["O", 0.9732, 0.9965, 0.9583], ["O", 0.3483, 0.1845, 0.6769], ["O", 0.043, 0.7049, 0.7313], ["O", 0.1657, 0.7692, 0.8427], ["Sc", 0.4795, 0.6569, 0.9304], ["O", 0.5157, 0.0265, 0.675], ["O", 0.5532, 0.5464, 0.9004], ["O", 0.8375, 0.8248, 0.7251], ["O", 0.833, 0.6492, 0.9588], ["O", 0.9803, 0.4894, 0.8429], ["Hf", 0.6589, 0.6737, 0.6981], ["Sc", 0.1177, 0.2316, 0.7658], ["Hf", 0.1632, 0.9289, 0.8687], ["O", 0.9669, 0.1073, 0.9043], ["Hf", 0.0964, 0.4251, 0.8194], ["O", 0.0331, 0.514, 0.6753], ["Sc", 0.3603, 0.0164, 0.7008], ["Hf", 0.5287, 0.0799, 0.814], ["O", 0.8439, 0.1725, 0.6763], ["Sc", 0.5147, 0.8533, 0.7478], ["Hf", 0.9623, 0.9587, 0.8112]]}, "definitions": "The barrier for holes is the channel's valence edge less the insulator's, and that for electrons is the insulator's conduction edge less the channel's. By our own rule, the glass's valence edge passes over one filled level for every 20 anions, which in oxides usually puts it 0.2 to 0.7 eV under the highest, and with nitrogen can put it further. Its conduction edge passes over up to as many empty levels that are spread over fewer than ten atoms.", "notes_on_the_results": {"known_limit": "Against 12 measured cases on GaN and SiC, ten of this method's conduction edges were within about 0.8 eV, as often high as low. MgO's was about 3 eV too low, and that of an oxide of Al and Ti 1.5 eV too high. So a change in the barrier for electrons between insulators was no better than predicting none. "}, "run_times": ["r²SCAN and HSE06 on the channel's crystal (4 atoms): 11 s on 16 vCPUs (Intel Xeon).", "melt, quench and vibrations of the glass with PET-MAD, 6 runs (108 atoms): 1,511 to 1,806 s each on 4 vCPUs (AMD EPYC).", "r²SCAN relaxation of the glass in the DFT code, 6 runs (108 atoms): 99 to 429 s each on 16 vCPUs (AMD EPYC).", "levels of the glass in the DFT code, once with HSE06 and twice with dielectric-dependent PBE0, 6 runs (108 atoms): 391 to 631 s each on 16 vCPUs (AMD EPYC).", "melt and quench of the insulator on the channel with PET-MAD, 10 runs (285 atoms): 765 to 2,555 s each on 16 vCPUs (AMD EPYC, Intel Xeon).", "r²SCAN relaxation of the stack in the DFT code, 10 runs (375 atoms): 381 to 980 s each on 16 vCPUs (AMD EPYC, Intel Xeon)."]}